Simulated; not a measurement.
{"material": "amorphous Ti₅₉Si₃₀Nb₁₁ oxide", "family": "optical oxide films and glasses", "design": {"base": "Ti", "second": "Si", "second_percent": 30, "third": "Nb", "third_percent": 11, "fourth": null, "fourth_percent": 0}, "nominal_atomic_percent": {"Nb": 3.6, "O": 67.27, "Si": 9.82, "Ti": 19.31}, "method": "One cell of this glass, which learned potentials quenched from the melt and DFT then relaxed. One cell's values scatter about the glass's. Springs kept the hot anions from pairing. So fast a quench leaves more disorder than a real glass has, and the composition may really crystallise or unmix. VASP then calculated the cells in r²SCAN+rVV10 at one k-point, without spin. A cell counts as relaxed if no force is over 0.15 eV/Å. A learned potential proposes how the ions follow a strain or a field, and directions in which it slides are pinned. That can leave one cell's modulus a fifth too high. The moduli are Voigt's averages, an upper bound. Neighbours are counted within 1.32 times the cation's usual distance to its three nearest anions, and their means are over the cations. The mean bond length averages each kind of bond's median. The formation energy is from the elements' crystals and molecules, whose runs had their own cutoff and k-meshes, with no correction. The electrons' responses are plain r²SCAN's. The spectrum is of independent electrons on a finer mesh, with the empty bands raised by HSE06's shift. Tauc's line is fitted where α is 30,000 to 200,000 per cm, and no gap is given where it ends well below the cells' lowest transitions. The index is at 633 nm, from ε∞ in a finite field, with that spectrum's dispersion.", "check_against_measurements": {"summary": "Against measurements on dense films and bulk glasses of oxides and oxynitrides, this method's mean error, and its root-mean-square error in a change, were: density 1% low and 5% (45 cases); Young's modulus 18% low and 21% (29 cases); index 1% high and 3% (34 cases); dielectric constant κ 3% low and 37% (76 cases); Tauc gap 13% low and 23% (31 cases, and 1 with no value). Over amorphous materials of all sorts, they were 1% high and 2% for 50 bond lengths, and 1% high and 13% for 53 coordination numbers. No formation energy or thermal conductivity was compared.", "properties": {"density": {"bar": "met", "least_change_taken_as_resolved": "12%"}, "Young's modulus": {"bar": "missed, with an error in a change of 21% (23% among films), against a bar of 11% and 64% for predicting no change", "least_change_taken_as_resolved": "26%"}, "refractive index": {"bar": "missed, with an error in a change of 4.1% among films, against a bar of 3.5% and 19% for predicting no change", "least_change_taken_as_resolved": "7%"}, "dielectric constant κ": {"bar": "missed, with an error in a change of 37% (45% among films), against a bar of 15% and 90% for predicting no change", "least_change_taken_as_resolved": "57%"}, "Tauc gap": {"bar": "missed, with an error in a change of 23%, against a bar of 9% and 39% for predicting no change", "least_change_taken_as_resolved": "26%"}, "mean bond length": {"bar": "missed, with an error in a change of 2.7% among films, against a bar of 2% and 22% for predicting no change", "least_change_taken_as_resolved": "4%"}, "mean coordination number": {"bar": "missed, with an error in a change of 13% (15% among films), against a bar of 10% and 69% for predicting no change", "least_change_taken_as_resolved": "17%"}}}, "atoms_in_the_cell": {"Nb": 4, "O": 68, "Si": 10, "Ti": 19}, "density_g_per_cm3": 3.361, "youngs_modulus_gpa": 79.446, "mean_coordination": 4.939, "mean_bond_length_angstrom": 1.845, "formation_energy_ev_per_atom": -3.111, "bulk_modulus_gpa": 55.547, "shear_modulus_gpa": 31.486, "failures": [], "structure_from_the_learned_potential": {"cubic_cell_side_angstrom": 10.923, "positions_angstrom": {"Nb": [[0.147, 4.958, 0.621], [6.211, 4.003, 4.506], [7.402, 4.501, 1.217], [1.306, 8.212, 0.165]], "O": [[5.773, 6.958, 7.874], [1.253, 3.732, 1.517], [3.016, 8.856, 4.012], [2.612, 8.58, 6.971], [8.396, 3.396, 8.526], [7.664, 6.956, 10.144], [9.706, 10.494, 2.203], [8.358, 8.706, 0.987], [8.896, 9.061, 8.163], [4.625, 3.826, 3.576], [9.783, 0.773, 7.792], [3.069, 1.805, 0.855], [2.364, 2.489, 3.849], [1.489, 7.807, 9.271], [3.076, 5.957, 4.042], [1.388, 4.562, 5.222], [6.239, 2.224, 5.104], [7.587, 7.829, 5.965], [6.845, 1.252, 9.088], [5.013, 1.547, 7.324], [0.957, 4.686, 9.865], [2.78, 9.279, 0.293], [5.442, 8.455, 2.737], [9.36, 4.233, 0.656], [5.061, 10.866, 1.759], [7.14, 3.12, 10.865], [0.014, 5.705, 2.645], [6.538, 9.675, 9.107], [3.438, 5.613, 10.2], [1.559, 6.415, 0.885], [8.597, 6.194, 7.931], [8.132, 6.22, 1.665], [0.039, 9.581, 0.098], [5.033, 7.564, 10.609], [5.84, 3.697, 8.61], [6.025, 6.052, 4.063], [5.686, 5.238, 0.789], [9.672, 6.088, 5.586], [0.804, 7.155, 4.456], [4.793, 7.754, 5.406], [7.593, 0.33, 6.653], [0.531, 10.172, 3.997], [7.354, 3.792, 2.921], [0.821, 10.056, 8.194], [8.842, 3.026, 5.831], [7.165, 4.96, 6.001], [5.273, 10.513, 4.458], [1.27, 1.599, 7.439], [9.135, 8.23, 3.485], [7.304, 10.174, 2.89], [2.089, 5.747, 7.713], [5.013, 10.103, 6.988], [10.639, 4.507, 7.337], [0.089, 1.459, 4.959], [3.758, 6.628, 1.85], [4.678, 4.61, 6.011], [3.124, 3.591, 8.67], [8.975, 0.552, 4.319], [2.742, 0.03, 5.582], [0.134, 7.673, 7.063], [0.425, 1.094, 9.99], [2.328, 10.884, 2.312], [3.152, 2.786, 6.124], [8.869, 0.166, 10.311], [4.069, 0.192, 9.844], [1.297, 8.385, 2.271], [10.199, 6.886, 0.162], [0.07, 1.428, 2.237]], "Si": [[2.392, 4.968, 9.117], [1.261, 8.55, 7.849], [8.586, 9.342, 2.453], [7.058, 2.874, 9.266], [10.439, 0.487, 3.556], [0.405, 0.682, 8.413], [5.722, 10.016, 2.964], [1.829, 9.627, 3.22], [4.425, 6.228, 0.409], [8.65, 7.214, 0.468]], "Ti": [[5.949, 0.598, 5.902], [6.282, 7.812, 9.356], [1.86, 1.544, 5.695], [4.636, 7.098, 3.606], [3.154, 4.104, 4.769], [9.096, 7.56, 7.019], [8.848, 4.461, 7.119], [9.252, 1.355, 5.93], [3.575, 0.071, 0.766], [6.23, 6.692, 6.1], [1.76, 6.582, 2.854], [0.726, 5.685, 6.431], [10.077, 6.731, 3.937], [4.432, 3.368, 7.476], [3.714, 9.357, 5.796], [1.846, 2.119, 2.168], [5.297, 0.159, 8.644], [10.312, 0.289, 0.401], [8.261, 10.66, 8.605]]}}, "structure_relaxed_by_dft": {"cubic_cell_side_angstrom": 10.94, "positions_angstrom": {"Nb": [[0.154, 4.98, 0.627], [6.238, 4.011, 4.504], [7.425, 4.503, 1.216], [1.304, 8.229, 0.165]], "O": [[5.778, 6.947, 7.91], [1.237, 3.744, 1.537], [3.013, 8.859, 4.016], [2.609, 8.59, 6.968], [8.414, 3.383, 8.507], [7.704, 6.984, 10.146], [9.737, 10.507, 2.216], [8.368, 8.726, 1.001], [8.91, 9.068, 8.149], [4.637, 3.821, 3.599], [9.798, 0.777, 7.802], [3.049, 1.809, 0.847], [2.355, 2.511, 3.855], [1.495, 7.826, 9.285], [3.078, 5.959, 4.022], [1.402, 4.571, 5.256], [6.229, 2.242, 5.151], [7.579, 7.823, 5.975], [6.859, 1.252, 9.097], [5.008, 1.531, 7.336], [0.983, 4.712, 9.895], [2.766, 9.315, 0.297], [5.469, 8.468, 2.756], [9.371, 4.268, 0.644], [5.056, 10.885, 1.766], [7.156, 3.14, 10.863], [0.021, 5.733, 2.658], [6.559, 9.695, 9.095], [3.463, 5.644, 10.216], [1.575, 6.427, 0.901], [8.62, 6.194, 7.938], [8.126, 6.236, 1.668], [0.01, 9.576, 0.082], [5.068, 7.598, 10.625], [5.854, 3.689, 8.597], [6.028, 6.048, 4.079], [5.709, 5.251, 0.79], [9.687, 6.074, 5.586], [0.806, 7.187, 4.468], [4.791, 7.754, 5.419], [7.597, 0.337, 6.672], [0.532, 10.182, 4.023], [7.365, 3.785, 2.929], [0.807, 10.062, 8.19], [8.847, 3.035, 5.803], [7.157, 4.961, 6.033], [5.272, 10.525, 4.465], [1.288, 1.594, 7.453], [9.149, 8.253, 3.502], [7.319, 10.207, 2.896], [2.094, 5.763, 7.741], [5.013, 10.106, 6.997], [10.653, 4.496, 7.353], [0.085, 1.462, 4.979], [3.786, 6.662, 1.843], [4.657, 4.652, 6.032], [3.142, 3.605, 8.678], [8.995, 0.531, 4.346], [2.756, 0.031, 5.577], [0.134, 7.664, 7.07], [0.424, 1.071, 10.004], [2.328, 10.907, 2.329], [3.188, 2.771, 6.111], [8.885, 0.142, 10.308], [4.082, 0.194, 9.862], [1.287, 8.411, 2.271], [10.224, 6.906, 0.192], [0.073, 1.437, 2.268]], "Si": [[2.419, 4.983, 9.145], [1.259, 8.555, 7.854], [8.601, 9.366, 2.465], [7.076, 2.875, 9.263], [10.462, 0.487, 3.575], [0.407, 0.675, 8.42], [5.733, 10.037, 2.966], [1.827, 9.647, 3.231], [4.461, 6.257, 0.409], [8.663, 7.232, 0.479]], "Ti": [[5.949, 0.599, 5.913], [6.312, 7.838, 9.367], [1.87, 1.543, 5.708], [4.65, 7.11, 3.608], [3.162, 4.12, 4.783], [9.096, 7.565, 7.02], [8.859, 4.46, 7.103], [9.261, 1.359, 5.942], [3.568, 0.082, 0.766], [6.218, 6.684, 6.14], [1.766, 6.618, 2.863], [0.731, 5.682, 6.473], [10.1, 6.754, 3.954], [4.442, 3.377, 7.469], [3.729, 9.361, 5.803], [1.838, 2.129, 2.176], [5.305, 0.158, 8.656], [10.319, 0.27, 0.388], [8.27, 10.672, 8.597]]}}, "run_times": ["melt and quench on the learned potential PET-MAD-S 1.6 (with VASP's single points, to correct its pressure), 6 runs (97 to 104 atoms): 5,677 to 16,029 s each on 4 vCPUs (AMD EPYC, Intel Xeon).", "r²SCAN+rVV10 relaxation in VASP, 6 runs (97 to 104 atoms): 356 to 1,960 s each on 16 vCPUs (AMD EPYC, Intel Xeon).", "r²SCAN response to a field in VASP, 4 runs (97 to 104 atoms): 1,358 to 3,653 s each on 16 vCPUs (AMD EPYC, Intel Xeon).", "r²SCAN response to a field in VASP (again, by damped steps, as the Born charges had missed their sum rule), 2 runs (97 to 101 atoms): 3,703 to 4,615 s each on 16 vCPUs (AMD EPYC).", "r²SCAN+rVV10 force constants in VASP, 4 runs (97 to 104 atoms): 841 to 1,385 s each on 16 vCPUs (AMD EPYC, Intel Xeon).", "r²SCAN+rVV10 elastic constants in VASP, 6 runs (97 to 104 atoms): 1,296 to 2,736 s each on 16 vCPUs (AMD EPYC).", "HSE06 levels in VASP, 4 runs (97 to 104 atoms): 150 to 346 s each on 16 vCPUs (AMD EPYC, Intel Xeon).", "r²SCAN optical spectrum in VASP, 4 runs (97 to 104 atoms): 835 to 1,041 s each on 16 vCPUs (AMD EPYC)."]}